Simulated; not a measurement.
{"formula": "Zr6Ti4Al3Sb3", "space_group": "P-62m", "property": "electric field gradients and quadrupole couplings", "method": {"name": "r²SCAN", "program": "dft", "known_error": "In our tests on 74 crystals, none a known magnet or with a U, 83 quadrupole couplings lay typically 10% from the measured ones, but small ones can be far off, and in four salts with nearly degenerate d orbitals Fe's Mössbauer splittings were mostly 1.6 to 3 times too large."}, "notes": ["The gradients are for atoms at rest. Vzz is the tensor's principal value of largest size. A coupling is the size of eQVzz/h, for the isotope's tabulated quadrupole moment Q (Stone, IAEA, INDC(NDS)-0833, 2021). A site's number counts its element's sites in the structure's order.", "Spin–orbit coupling is left out, which can move the gradients at and beside Sb. In our tests it moved some heavy elements' by next to nothing, and Bi's in Bi₂Se₃ by over half.", "At Zr1, Zr2, Ti and Al, a coarser mesh of k-points may change the gradient by up to a quarter, or by 0.04 × 10²¹ V/m² where it is small.", "The gradients are those of the magnetic state, whose order, uneven filling of the orbitals or slight distortion can give a site a gradient or an asymmetry that the structure's symmetry forbids. Where it makes a site's atoms differ, the largest is given. An NQR line leaves out the hyperfine field of that order, which would split it."], "caution": "Some of these results are doubtful; see the notes after them.", "values": {"sites": {"Zr1": {"Vzz_1e21_V_per_m2": -6.64, "asymmetry": 0.01, "isotope": "91Zr", "quadrupole_coupling_size_MHz": 28.2, "highest_NQR_line_MHz": 8.47}, "Zr2": {"Vzz_1e21_V_per_m2": -3.53, "asymmetry": 0.81, "isotope": "91Zr", "quadrupole_coupling_size_MHz": 15.0, "highest_NQR_line_MHz": 4.09}, "Ti": {"Vzz_1e21_V_per_m2": -1.45, "asymmetry": 0.0, "isotope": "49Ti", "quadrupole_coupling_size_MHz": 8.68, "highest_NQR_line_MHz": 1.86}, "Al": {"Vzz_1e21_V_per_m2": 2.27, "asymmetry": 0.29, "isotope": "27Al", "quadrupole_coupling_size_MHz": 8.06, "highest_NQR_line_MHz": 2.38}, "Sb": {"Vzz_1e21_V_per_m2": 10.2, "asymmetry": 0.06, "Vzz_axis": "along c", "isotope": "121Sb", "quadrupole_coupling_size_MHz": 133, "highest_NQR_line_MHz": 40.0}}}, "structure": {"cell": {"a": 8.17, "c": 5.502}, "sites": [["Zr", "3f", 0.2474, 0, 0], ["Zr", "3g", 0.7607, 0, 0.5], ["Ti", "4h", "1/3", "2/3", 0.238], ["Al", "3f", 0.6035, 0, 0], ["Sb", "3g", 0.4063, 0, 0.5]], "relaxed_in": "r²SCAN", "starting_structure": "a calculated one, made by putting other elements into a structure from the Materials Project or the Crystallography Open Database and relaxing it with the learned potential PET-OMat"}, "ground_state": {"method": "r²SCAN", "program": "dft", "energy_above_hull_meV_per_atom": 0, "magnetic_order": "antiferromagnetic"}, "notes_on_the_results": {"notes": ["By Löwdin's projections, Sb's p orbital along the axis of Vzz holds 1.18 electrons, and the two across it 1.27 each on average. These counts move charge from anions to cations, so they compare only between sites with like neighbours, and to about 0.03 electron. In our tests an imbalance of under 0.2 electron followed the gradient poorly.", "Where the asymmetry is near 1, Vzz's sign and axis say little.", "The remaining notes are on the crystal's structure and ground state.", "Only some starts reach its moments, and DFT often gives such a metal moments that the real one lacks, so this one's may not be real."]}, "run_times": {"this_property": ["r²SCAN single point with electric field gradients, 2 runs (32 atoms, spin-polarised): 97 s (100 k-points) and 2.9 min (245 k-points) on 16 vCPUs (AMD EPYC).", "r²SCAN single point (32 atoms, 180 k-points, spin-polarised): 2.4 min on 16 vCPUs (AMD EPYC).", "Together these used 1.8 vCPU-hours."]}}